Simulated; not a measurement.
{"formula": "La2CeYN4", "space_group": "P2/m", "property": "relaxed structure and formation energy", "method": {"name": "r²SCAN", "program": "dft", "known_error": "On compounds other than oxides and halides in our tests, it missed measured formation enthalpies by 0.06 eV per atom and volumes by 1.6% on average. Its competing phases and elements may have used any of our builds. Put on one zero, their energies agreed within 0.13 meV per atom in nine of ten, but about one magnetic run in fifty ended in another state."}, "notes": ["A learned potential took the relaxation's first steps, and DFT finished it. No distortion of lower symmetry was looked for, except any that an order of spins or orbitals brings, so the crystal may be unstable against one.", "The hull is built from a list of measured and predicted phases of these elements, in the same method. Most of those were relaxed by a learned potential and then loosely by DFT, which in a few left the potential's cell as it was.", "In our tests the cohesive energies of 22 transition metals missed by 0.4 eV per atom on average, and a compound carries its elements' errors in proportion.", "The states at the Fermi level are averaged over about 0.1 eV.", "A label such as La1 counts that element's sites, in the structure's order.", "Our list of phases has no other structure of this formula, so none was compared.", "r²SCAN leaves the 4f electron of trivalent Ce at the Fermi level, which can make an insulator a metal. A partly filled 4f shell has several states in r²SCAN, and a calculation can end in one that is up to 0.1 eV per atom above the lowest."], "caution": "Some of these results are doubtful; see the notes after them.", "structure": {"cell": {"a": 6.228, "b": 3.615, "c": 6.31, "beta": 109.13}, "sites": [["La", "1a", 0, 0, 0], ["La", "1e", 0.5, 0.5, 0], ["Ce", "1f", 0, 0.5, 0.5], ["Y", "1g", 0.5, 0, 0.5], ["N", "2m", 0.2419, 0, 0.7276], ["N", "2n", 0.2537, 0.5, 0.2701]], "relaxed_in": "r²SCAN", "before_relaxation": {"source": "a calculated one from the Alexandria database", "space_group": "P2/m", "cell": {"a": 6.243, "b": 3.625, "c": 6.314, "beta": 109.19}, "sites": [["La", "1a", 0, 0, 0], ["La", "1e", 0.5, 0.5, 0], ["Ce", "1f", 0, 0.5, 0.5], ["Y", "1g", 0.5, 0, 0.5], ["N", "2m", 0.2411, 0, 0.7279], ["N", "2n", 0.2525, 0.5, 0.269]]}}, "values": {"formation_energy_eV_per_atom": -1.658, "energy_above_hull_meV_per_atom": 24, "cohesive_energy_eV_per_atom": 6.05, "band_gap_eV": 0.0, "states_at_fermi_level_per_eV_per_atom": 0.42, "unenhanced_sommerfeld_coefficient_mJ_per_K2_per_mol_of_atoms": 0.98, "density_g_per_cm3": 6.96, "volume_Å3_per_atom": 16.78, "magnetic_order": "none", "kind_of_order_is_decided_in_this_method": false, "list_of_orders": [{"order": "parallel spins (0.3 μB on Ce)", "energy_meV_per_magnetic_atom": 0}, {"order": "spins opposed in none of the Ce–Ce pairs at 3.62 Å, all at 6.24 Å and all at 6.31 Å (0.2 μB on Ce)", "energy_meV_per_magnetic_atom": 0.9}, {"order": "spins opposed in none of the Ce–Ce pairs at 3.62 Å, all at 6.24 Å and none at 6.31 Å (0.2 μB on Ce)", "energy_meV_per_magnetic_atom": 1.0}, {"order": "spins opposed in all of the Ce–Ce pairs at 3.62 Å, none at 6.24 Å and none at 6.31 Å (0.2 μB on Ce)", "energy_meV_per_magnetic_atom": 1.9}], "dimensions_of_bonding": 3, "is_polar": false, "nearest_neighbours_Å": {"Ce–N": 2.47, "Y–N": 2.48, "La–N": 2.63}, "neighbours": {"La1": "6 N at 2.63 Å, 6 La (4 at 3.60 and 2 at 3.62 Å), 2 Y at 3.63 Å and 4 Ce at 3.64 Å [LaN₆ octahedron, angles 86 to 94°]", "La2": "6 N at 2.64 Å, 6 La (4 at 3.60 and 2 at 3.62 Å), 2 Ce at 3.63 Å and 4 Y at 3.64 Å [LaN₆ octahedron, angles 86 to 94°]", "Ce": "6 N (2 at 2.47 and 4 at 2.49 Å), 4 Y at 3.60 Å, 2 Ce at 3.62 Å and 6 La (2 at 3.63 and 4 at 3.64 Å) [CeN₆ octahedron, angles 87 to 93°]", "Y": "6 N (2 at 2.48 and 4 at 2.50 Å), 4 Ce at 3.60 Å, 2 Y at 3.62 Å and 6 La (2 at 3.63 and 4 at 3.64 Å) [YN₆ octahedron, angles 87 to 93°]", "N1": "1 Y at 2.48 Å, 2 Ce at 2.49 Å and 3 La (1 at 2.63 and 2 at 2.64 Å)", "N2": "1 Ce at 2.47 Å, 2 Y at 2.50 Å and 3 La (2 at 2.63 and 1 at 2.64 Å)"}, "lowest_mixture_of_other_formulas": [{"formula": "LaCeN2", "space_group": "R-3m", "share_of_atoms": 0.5, "formation_energy_eV_per_atom": -1.619, "structure_is_from": "the Materials Project"}, {"formula": "LaN", "space_group": "I4mm", "share_of_atoms": 0.25, "formation_energy_eV_per_atom": -1.531, "structure_is_from": "our own calculations"}, {"formula": "YN", "space_group": "Fm-3m", "share_of_atoms": 0.25, "formation_energy_eV_per_atom": -1.959, "structure_is_from": "the Materials Project"}], "energy_above_that_mixture_meV_per_atom": 24}, "notes_on_the_results": {"notes": ["Through its 6 N, La1 shares edges with 6 La, 4 Ce and 2 Y, and corners with 6 Y. Through its 6 N, La2 shares edges with 6 La, 2 Ce and 4 Y, and corners with 6 Ce. Through its 6 N, Ce shares edges with 6 La, 2 Ce and 4 Y, and corners with 6 La. Through its 6 N, Y shares edges with 6 La, 4 Ce and 2 Y, and corners with 6 La.", "The formation energy is relative to double hcp La, fcc Ce, hcp Y (ferromagnetic in r²SCAN, unlike the real metal; the moments lower that metal by about 40 meV per Y atom) and N₂ molecules.", "The LaN in the mixture lies 12 meV per atom below a measured form, which is in space group Fm-3m (COD 1537959).", "The magnetic order is undecided, since the lowest states are too close to rank with confidence. One of them has a net moment of 0.4 μB per formula unit, and the values are for another.", "This is the lowest state found from ten collinear starts. The list's distances and energies, per Ce, are from rougher runs with fewer k-points, on the structure relaxed from parallel spins. With the two compared states relaxed and with the full k-points, this state lies 1.2 meV per Ce below parallel spins. The list leaves out further states, from +2.3 up."]}, "run_times": {"relaxation_and_ground_state": ["The learned potential PET-MAD, first guess at the structure, which DFT may not use (8 atoms): 13 s on 4 vCPUs (Intel Xeon).", "r²SCAN single point, 10 runs (8 atoms): from 11 s (80 k-points, spin-polarised) to 33 s (240 k-points, spin-polarised, light settings) on 4 vCPUs, summing to 3.5 min.", "r²SCAN single point, 12 runs: from 10 s (16 atoms, 120 k-points, spin-polarised, light settings) to 2.7 min (16 atoms, 336 k-points, spin-polarised) on 16 vCPUs, summing to 6.6 min.", "r²SCAN relaxation, 4 runs: from 6 s (8 atoms, 250 k-points, 5 steps) to 1.8 min (16 atoms, 144 k-points, spin-polarised, 6 steps) on 16 vCPUs, summing to 3.5 min.", "r²SCAN single point with band energies (8 atoms, 336 k-points, bands at 446 k-points): 7 s on 16 vCPUs (AMD EPYC).", "Together these used 3.0 vCPU-hours."]}}